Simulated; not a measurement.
{"material": "LaIr₂ on CdTe(001)", "family": "metallic compounds on III–V and II–VI semiconductors", "design": {"semiconductor": "CdTe", "face": "(001)", "contact": "LaIr2"}, "name": "LaIr₂ on CdTe(001)", "semiconductor": "CdTe", "semiconductor_face": "(001)", "contact": "LaIr2", "contact_structure": "relaxed from COD 2310884", "contact_space_group": "Fd-3m", "spin": "none, so any magnetic order is left out", "terminating_element": null, "segregated_element": null, "method": "Periodic cells of alternating semiconductor and contact, each with two interfaces and its own orientation of the contact, which takes the strain. The learned potential PET-MAD chose each cell's endings and arrangement. Our DFT code then relaxed all but the semiconductor's middle in r²SCAN (PAW, 480 eV). A barrier joins r²SCAN's Fermi level to the bulk's HSE06 band edges through the electrostatic potential in that middle, with spin–orbit coupling in the valence edge. It and the interface energy are means of the cell's two interfaces. The interface energy is against the bulk semiconductor and the strained contact, whose strain energy is the learned potential's, at the chemical potentials given, which are in the middle of any range that is left free, and against the pure element for any added atoms. That with no reservoir has each cell at the potentials that favour it least, of those that the two crystals allow. A relaxation has settled once its forces are under 0.12 eV/Å and the next step promises under 0.03 eV, or once they are under 0.35 eV/Å and two steps have gained under 0.03 eV.", "check_against_measurements": {"summary": "This method failed its comparison with measurements on such contacts. Against 47 published barriers of cleanly laid contacts on III–V crystals, nearly all pure metals and two on an antimony-covered face, it was 0.30 eV off (root mean square), and 0.19 eV too low on average. The difference between two contacts on one crystal was 0.22 eV off, which is worse than the 0.17 eV of predicting none, though the difference between two semiconductors under one metal did beat that. These compounds, the ordered alloys and interface energies are unchecked. So these values are this method's, and aren't known to be a real contact's.", "properties": {}}, "notes": ["with one cell, the barrier is that of the arrangement found, and another search could give a different one", "every interface is clean and at 0 K; the search lets the outer 3 to 4 Å of each crystal mix, which for a reactive metal can take up most or all of the contact, as that may be only 11 Å thick", "the search is short and can miss the lowest arrangement, and the barriers have no image lowering or band bending", "the k-mesh is shifted to leave out the zone's centre, so states at a band's very edge aren't sampled; a negative barrier means that the Fermi level lies in the band, and its size is rough", "VASP supplied the band edges' small steps from the k-mesh to the true extrema, and the spin–orbit shift", "the comparison with measurements above has no II–VI crystal; in a separate one, electron barriers on ZnS, ZnTe and CdTe were nearly 0.4 eV too low"], "caution": "Some of these results are doubtful; see the notes after them.", "electron_barrier_eV": 0.07, "hole_barrier_eV": 1.18, "hse06_band_gap_eV": 1.24, "interface_energy_J_per_m2": 0.03, "interface_energy_with_no_reservoir_J_per_m2": 0.81, "values_are": "means over the cells", "cells_without_a_result": 0, "barrier_standard_error_eV": 0.14, "barrier_standard_error_is": "from the 0.14 eV by which such a contact's cells usually scatter", "chemical_potentials_against_the_elements_eV": {"Cd": -0.57, "Te": -0.57, "La": -1.18, "Ir": -0.59}, "cells": [{"contact_face": "(100)", "contact_strains_percent": [-4.8, -4.8], "area_angstrom2": 107.6, "formula": "Cd33Ir56La33Te41", "electron_barrier_eV": 0.07, "hole_barrier_eV": 1.18, "interface_energy_J_per_m2": 0.03, "k_mesh": [4, 4, 1], "largest_force_eV_per_angstrom": 0.058, "relaxation_settled": true, "thickest_mixed_layer_angstrom": 0.9, "contact_atoms": 89, "contact_atoms_over_3.6_angstrom_from_the_semiconductors": 63, "structure_from_the_learned_potential": {"lattice_angstrom": [[4.639, 9.278, 0.0], [-9.278, 4.639, 0.0], [-3.473, 4.322, 41.018]], "species": ["Ir", "Ir", "Ir", "Ir", "Ir", "Ir", "Ir", "Ir", "La", "La", "La", "La", "Ir", "Ir", "Ir", "Ir", "Ir", "Ir", "Ir", "Ir", "La", "Te", "La", "Te", "La", "La", "Te", "Te", "Te", "Te", "Cd", "Cd", "Cd", "Cd", "Te", "Te", "Te", "Te", "Te", "Cd", "Cd", "Cd", "Cd", "Cd", "Te", "Te", "Te", "Te", "Te", "Cd", "Cd", "Cd", "Cd", "Cd", "Te", "Te", "Te", "Te", "Te", "Cd", "Cd", "Cd", "Cd", "Cd", "Te", "Te", "Te", "Te", "Te", "Cd", "Cd", "Cd", "Cd", "Cd", "Te", "Te", "Te", "Te", "Te", "Cd", "Cd", "Cd", "Cd", "Cd", "Te", "Te", "Te", "Te", "Te", "Cd", "Cd", "Cd", "Cd", "Te", "Te", "Te", "La", "La", "La", "Te", "Te", "La", "La", "Ir", "La", "Ir", "Ir", "Ir", "Ir", "La", "Ir", "Ir", "Ir", "La", "La", "Ir", "Ir", "Ir", "Ir", "Ir", "Ir", "Ir", "Ir", "La", "La", "La", "La", "Ir", "Ir", "Ir", "Ir", "Ir", "Ir", "Ir", "Ir", "La", "La", "La", "La", "Ir", "Ir", "Ir", "Ir", "Ir", "Ir", "Ir", "Ir", "La", "La", "La", "La", "Ir", "Ir", "Ir", "Ir", "Ir", "Ir", "Ir", "Ir", "La", "La", "La", "La"], "cartesian_positions_angstrom": [[-7.537, 4.782, -16.542], [-5.165, 3.648, -16.477], [-2.824, 2.459, -16.434], [-0.612, 1.301, -16.436], [-0.51, 7.135, -16.275], [1.803, 6.08, -16.221], [-5.196, 9.338, -16.219], [-2.996, 8.118, -16.205], [-2.837, 11.307, -15.307], [-0.551, 4.34, -15.172], [-5.362, 6.109, -14.954], [1.941, 8.983, -14.786], [-8.128, 6.795, -14.657], [-0.103, 11.048, -14.527], [-5.623, 11.26, -14.441], [-4.472, 13.688, -14.466], [-3.416, 3.989, -14.441], [-1.152, 8.807, -14.375], [-2.396, 6.443, -14.268], [-6.927, 8.98, -14.214], [-4.124, 8.736, -13.132], [-4.088, 12.227, -12.268], [-0.34, 7.168, -12.074], [-2.224, 4.491, -12.05], [0.257, 1.987, -12.016], [-0.609, 11.808, -11.94], [-5.942, 5.75, -11.744], [2.019, 4.839, -11.616], [1.899, 9.601, -11.409], [-2.302, 9.228, -10.575], [-5.134, 9.228, -9.656], [-4.038, 5.168, -9.77], [4.032, 8.958, -9.553], [0.165, 9.318, -9.014], [-0.002, 2.287, -8.524], [-4.568, 2.682, -8.21], [0.07, 6.671, -8.334], [-4.706, 11.448, -7.983], [-4.618, 7.084, -7.889], [2.185, 6.95, -6.472], [-2.144, 2.337, -6.6], [-2.095, 6.968, -6.527], [-2.244, 11.618, -6.513], [-7.169, 6.92, -6.578], [2.32, 9.278, -4.92], [-2.32, 4.639, -4.92], [-2.32, 9.278, -4.92], [-6.959, 4.639, -4.92], [-6.959, 9.278, -4.92], [-4.639, 9.278, -3.28], [0.0, 0.0, -3.28], [0.0, 4.639, -3.28], [0.0, 9.278, -3.28], [-4.639, 4.639, -3.28], [-4.639, 11.598, -1.64], [0.0, 2.32, -1.64], [0.0, 6.959, -1.64], [0.0, 11.598, -1.64], [-4.639, 6.959, -1.64], [-2.32, 6.959, 0.0], [-2.32, 11.598, 0.0], [-6.959, 6.959, 0.0], [2.32, 6.959, 0.0], [-2.32, 2.32, 0.0], [-2.32, 9.278, 1.64], [-6.959, 4.639, 1.64], [-6.959, 9.278, 1.64], [2.32, 9.278, 1.64], [-2.32, 4.639, 1.64], [0.0, 4.639, 3.28], [0.0, 9.278, 3.28], [-4.639, 4.639, 3.28], [-4.639, 9.278, 3.28], [0.0, 0.0, 3.28], [0.0, 6.959, 4.92], [0.0, 11.598, 4.92], [-4.639, 6.959, 4.92], [-4.639, 11.598, 4.92], [0.0, 2.32, 4.92], [-6.952, 6.864, 6.513], [2.346, 7.157, 6.507], [-2.339, 2.396, 6.525], [-2.314, 7.079, 6.538], [-2.33, 11.431, 6.611], [2.131, 4.693, 7.929], [-2.148, 4.734, 8.148], [2.234, 9.383, 8.242], [-7.056, 4.547, 8.291], [-2.161, 9.197, 8.424], [-4.809, 9.008, 9.261], [-0.104, 1.377, 9.337], [-4.511, 4.588, 9.46], [0.151, 4.023, 9.898], [-4.933, 11.282, 11.121], [0.049, 11.438, 11.225], [-4.938, 6.862, 11.424], [1.737, 8.61, 11.4], [-7.074, 4.058, 11.909], [-2.589, 9.181, 11.969], [-0.469, 6.24, 11.92], [-0.598, 1.233, 12.401], [-3.065, 4.731, 13.291], [-7.436, 7.799, 13.496], [0.724, 7.625, 13.959], [-5.846, 11.073, 14.261], [-4.637, 7.312, 14.311], [2.505, 9.466, 14.431], [-2.474, 11.971, 14.482], [0.038, 5.11, 14.442], [0.219, 11.124, 14.541], [-5.822, 4.865, 14.499], [-3.455, 9.536, 14.557], [-1.252, 2.734, 14.546], [-1.759, 7.365, 15.42], [-8.665, 5.033, 15.456], [-6.412, 6.784, 16.324], [0.6, 8.984, 16.35], [-4.018, 5.6, 16.332], [-1.81, 4.423, 16.378], [0.662, 3.401, 16.372], [-4.024, 11.405, 16.592], [-1.729, 10.214, 16.587], [2.993, 8.05, 16.653], [-4.325, 8.578, 17.326], [0.797, 6.145, 17.28], [-6.166, 3.806, 17.424], [-1.848, 1.656, 17.396], [0.038, 10.787, 18.549], [-4.546, 13.178, 18.535], [-2.331, 6.234, 18.443], [-6.984, 8.529, 18.556], [-3.431, 3.878, 18.513], [-8.07, 6.182, 18.447], [-1.122, 8.453, 18.436], [-5.765, 10.873, 18.606], [-2.865, 10.797, 19.555], [1.752, 8.52, 19.554], [-5.192, 6.217, 19.492], [-0.557, 3.902, 19.469], [-2.854, 2.13, 20.576], [-7.481, 4.441, 20.522], [-0.544, 6.78, 20.489], [-5.196, 9.107, 20.601], [-5.189, 3.263, 20.56], [-0.547, 0.954, 20.558], [-2.87, 7.96, 20.53], [1.759, 5.63, 20.564], [-2.873, 5.078, 21.546], [-7.526, 7.339, 21.558], [-0.543, 9.677, 21.62], [-5.193, 12.005, 21.629], [1.159, 7.35, 22.672], [-3.435, 9.682, 22.666], [-1.135, 2.702, 22.567], [-5.748, 5.038, 22.555], [2.369, 9.659, 22.678], [-2.288, 12.018, 22.673], [0.033, 5.04, 22.551], [-4.613, 7.392, 22.59], [-1.662, 7.422, 23.635], [-6.378, 9.707, 23.656], [-4.079, 2.738, 23.65], [-8.619, 4.966, 23.658]]}, "structure_relaxed_in_r2scan": {"lattice_angstrom": [[4.639, 9.278, 0.0], [-9.278, 4.639, 0.0], [-3.451, 4.221, 41.023]], "species": ["Ir", "Ir", "Ir", "Ir", "Ir", "Ir", "Ir", "Ir", "La", "La", "La", "La", "Ir", "Ir", "Ir", "Ir", "Ir", "Ir", "Ir", "Ir", "La", "Te", "La", "Te", "La", "La", "Te", "Te", "Te", "Te", "Cd", "Cd", "Cd", "Cd", "Te", "Te", "Te", "Te", "Te", "Cd", "Cd", "Cd", "Cd", "Cd", "Te", "Te", "Te", "Te", "Te", "Cd", "Cd", "Cd", "Cd", "Cd", "Te", "Te", "Te", "Te", "Te", "Cd", "Cd", "Cd", "Cd", "Cd", "Te", "Te", "Te", "Te", "Te", "Cd", "Cd", "Cd", "Cd", "Cd", "Te", "Te", "Te", "Te", "Te", "Cd", "Cd", "Cd", "Cd", "Cd", "Te", "Te", "Te", "Te", "Te", "Cd", "Cd", "Cd", "Cd", "Te", "Te", "Te", "La", "La", "La", "Te", "Te", "La", "La", "Ir", "La", "Ir", "Ir", "Ir", "Ir", "La", "Ir", "Ir", "Ir", "La", "La", "Ir", "Ir", "Ir", "Ir", "Ir", "Ir", "Ir", "Ir", "La", "La", "La", "La", "Ir", "Ir", "Ir", "Ir", "Ir", "Ir", "Ir", "Ir", "La", "La", "La", "La", "Ir", "Ir", "Ir", "Ir", "Ir", "Ir", "Ir", "Ir", "La", "La", "La", "La", "Ir", "Ir", "Ir", "Ir", "Ir", "Ir", "Ir", "Ir", "La", "La", "La", "La"], "cartesian_positions_angstrom": [[-7.545, 4.902, -16.555], [-5.2, 3.73, -16.536], [-2.893, 2.509, -16.488], [-0.631, 1.389, -16.461], [-0.56, 7.198, -16.322], [1.739, 6.068, -16.283], [-5.248, 9.41, -16.336], [-2.997, 8.234, -16.27], [-2.876, 11.417, -15.374], [-0.62, 4.323, -15.227], [-5.329, 6.24, -15.039], [1.938, 9.056, -14.819], [-8.055, 6.896, -14.722], [-0.136, 11.138, -14.643], [-5.586, 11.326, -14.485], [-4.476, 13.84, -14.415], [-3.48, 4.097, -14.464], [-1.163, 8.893, -14.434], [-2.372, 6.526, -14.302], [-7.004, 9.146, -14.218], [-4.165, 8.853, -13.188], [-4.043, 12.276, -12.345], [-0.405, 7.231, -12.234], [-2.169, 4.498, -12.138], [0.285, 1.928, -12.088], [-0.557, 11.833, -12.05], [-5.864, 5.823, -11.835], [1.989, 4.827, -11.599], [1.906, 9.569, -11.434], [-2.324, 9.263, -10.616], [-5.12, 9.194, -9.691], [-4.05, 5.09, -9.835], [4.114, 8.903, -9.656], [0.143, 9.304, -9.09], [0.007, 2.227, -8.524], [-4.567, 2.651, -8.19], [0.041, 6.662, -8.314], [-4.739, 11.428, -7.982], [-4.622, 7.025, -7.93], [2.148, 6.957, -6.486], [-2.139, 2.327, -6.621], [-2.126, 6.979, -6.546], [-2.27, 11.617, -6.542], [-7.159, 6.917, -6.61], [2.32, 9.278, -4.92], [-2.32, 4.639, -4.92], [-2.32, 9.278, -4.92], [-6.959, 4.639, -4.92], [-6.959, 9.278, -4.92], [-4.639, 9.278, -3.28], [0.0, 0.0, -3.28], [0.0, 4.639, -3.28], [0.0, 9.278, -3.28], [-4.639, 4.639, -3.28], [-4.639, 11.598, -1.64], [0.0, 2.32, -1.64], [0.0, 6.959, -1.64], [0.0, 11.598, -1.64], [-4.639, 6.959, -1.64], [-2.32, 6.959, 0.0], [-2.32, 11.598, 0.0], [-6.959, 6.959, 0.0], [2.32, 6.959, 0.0], [-2.32, 2.32, 0.0], [-2.32, 9.278, 1.64], [-6.959, 4.639, 1.64], [-6.959, 9.278, 1.64], [2.32, 9.278, 1.64], [-2.32, 4.639, 1.64], [0.0, 4.639, 3.28], [0.0, 9.278, 3.28], [-4.639, 4.639, 3.28], [-4.639, 9.278, 3.28], [0.0, 0.0, 3.28], [0.0, 6.959, 4.92], [0.0, 11.598, 4.92], [-4.639, 6.959, 4.92], [-4.639, 11.598, 4.92], [0.0, 2.32, 4.92], [-6.949, 6.913, 6.536], [2.347, 7.124, 6.543], [-2.349, 2.379, 6.56], [-2.317, 7.114, 6.561], [-2.326, 11.437, 6.626], [2.16, 4.691, 7.997], [-2.133, 4.747, 8.134], [2.168, 9.363, 8.244], [-6.997, 4.578, 8.252], [-2.083, 9.228, 8.424], [-4.72, 9.082, 9.27], [-0.123, 1.359, 9.246], [-4.476, 4.685, 9.522], [0.102, 3.98, 9.958], [-4.911, 11.432, 10.974], [0.146, 11.568, 11.346], [-4.941, 6.957, 11.444], [1.7, 8.712, 11.505], [-7.094, 4.158, 11.89], [-2.568, 9.467, 12.224], [-0.373, 6.265, 11.952], [-0.55, 1.279, 12.444], [-2.985, 4.742, 13.226], [-7.364, 7.8, 13.716], [0.773, 7.578, 14.072], [-5.796, 11.192, 14.117], [-4.603, 7.034, 14.223], [2.49, 9.492, 14.375], [-2.525, 11.798, 14.362], [0.007, 5.086, 14.501], [0.298, 11.403, 14.792], [-5.925, 4.767, 14.577], [-3.692, 9.425, 14.647], [-1.225, 2.74, 14.552], [-1.789, 7.33, 15.433], [-8.683, 4.952, 15.487], [-6.359, 6.76, 16.408], [0.578, 9.021, 16.327], [-4.049, 5.515, 16.375], [-1.782, 4.408, 16.441], [0.603, 3.303, 16.485], [-4.072, 11.397, 16.552], [-1.778, 10.193, 16.499], [2.931, 8.002, 16.627], [-4.259, 8.52, 17.377], [0.779, 6.119, 17.283], [-6.273, 3.788, 17.453], [-1.827, 1.597, 17.399], [0.01, 10.779, 18.439], [-4.606, 13.149, 18.537], [-2.339, 6.18, 18.476], [-6.95, 8.49, 18.501], [-3.461, 3.836, 18.494], [-8.095, 6.144, 18.458], [-1.132, 8.429, 18.4], [-5.763, 10.824, 18.557], [-2.866, 10.769, 19.514], [1.727, 8.506, 19.523], [-5.203, 6.16, 19.507], [-0.562, 3.862, 19.472], [-2.885, 2.088, 20.55], [-7.535, 4.378, 20.545], [-0.549, 6.773, 20.466], [-5.192, 9.086, 20.55], [-5.205, 3.242, 20.526], [-0.56, 0.951, 20.544], [-2.865, 7.93, 20.518], [1.747, 5.594, 20.505], [-2.884, 5.012, 21.525], [-7.521, 7.307, 21.528], [-0.549, 9.682, 21.593], [-5.223, 11.957, 21.589], [1.138, 7.322, 22.618], [-3.427, 9.64, 22.608], [-1.182, 2.686, 22.557], [-5.752, 4.986, 22.556], [2.343, 9.632, 22.651], [-2.317, 11.987, 22.656], [0.044, 5.0, 22.492], [-4.634, 7.351, 22.542], [-1.684, 7.376, 23.545], [-6.368, 9.669, 23.604], [-4.098, 2.726, 23.665], [-8.649, 4.947, 23.59]]}}], "notes_on_the_results": {"notes": ["in cell 1 the two interfaces together are rich in the semiconductor's anions, as the search could choose among a face's endings and add atoms; a real contact with fewer to draw on could have another barrier", "at electron barriers under 0.12 eV the Fermi level is inside r²SCAN's own conduction band, whose electrons may hold the barrier up", "the search could add or remove atoms at the chemical potentials given, as if from a reservoir, and the interface energy includes what that gained; had the two crystals been their only source, with pure elements left over, the same cells would give 0.81 J/m², or less if those elements reacted in turn", "the calculated gap is 0.2 to 0.4 eV narrower than the measured one"]}, "run_times": ["structure search with the learned potential PET-MAD (163 atoms): 768 s on 16 vCPUs (AMD EPYC).", "r²SCAN relaxation in our DFT code (163 atoms): 566 s on 60 vCPUs (AMD EPYC).", "r²SCAN single point in our DFT code (163 atoms): 1,251 s on 60 vCPUs (AMD EPYC)."]}